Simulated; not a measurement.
{"formula": "Mg(OH)2", "space_group": "P-3m1", "property": "the elastic constants, and the bulk, shear and Young's moduli", "method": {"name": "small strains, starting from the crystal as relaxed in revPBE", "program": "our DFT code", "run_in": "revPBE", "as_run": ["Our DFT code strained the relaxed crystal, in revPBE."], "by_quantity": ["elastic constant C₁₁, elastic constant C₁₂, elastic constant C₁₃, elastic constant C₃₃, elastic constant C₄₄, elastic constant C₆₆: revPBE; from a calculation that gave no moduli"], "in_general": "The cell is strained slightly along each independent direction, its atoms are relaxed, and the elastic constants are read from the stresses, in the ground state's own method and magnetic order. The moduli are Hill's means for a dense polycrystal at 0 K. They say how a perfect crystal gives at first, and nothing of when it yields or breaks. Our DFT code, VASP or ABINIT gives the forces and stresses, and our own scripts fit the constants to them. Outside our DFT code they also relax the atoms, and they correct VASP's stress for its cutoff."}, "notes": ["Our DFT code strained the relaxed crystal, in revPBE."], "caution": "Some of these results are doubtful; see the notes after them.", "values": {"bulk_modulus_in_GPa": null, "shear_modulus_in_GPa": null, "Young's_modulus_in_GPa": null}, "structure": {"cell": {"a": 3.225, "c": 5.767}, "sites": [["Mg", "1a", 0, 0, 0], ["O", "2d", "1/3", "2/3", 0.1806], ["H", "2d", "1/3", "2/3", 0.3478]], "relaxed_in": "revPBE", "starting_structure": "a measured one from the Crystallography Open Database"}, "notes_on_the_results": {"notes": ["Elastic constants in GPa (atoms relaxed under strains of about 1%, x along a and y in the plane of a and b): C₁₁ = 116, C₁₂ = 32.2, C₁₃ = 0.7, C₃₃ = 0.3, C₄₄ = 4.8, C₁₄ = 0.0.", "Hill's mean would give a bulk modulus of 16.8 GPa and a shear modulus of 12.2 GPa. Those may be far off, and don't count as results, since the strain ε₃ costs too little to tell whether the crystal is mechanically stable."], "on_the_method": {"caveats": ["Its layers, chains or molecules are all but unbound in this functional, so its volume probably depends on where the relaxation stopped."]}}, "run_times": {"this_calculation": ["Our DFT code, revPBE relaxation in a fixed cell for the elastic constants, 5 runs (5 atoms, 405 k-points): from 2 s (1 step) to 9 s (6 steps) on 4 vCPUs (Intel Xeon), summing to 34 s."]}}